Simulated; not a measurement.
{"formula": "Sr2Bi2O5", "space_group": "Ima2", "property": "spin–orbit splittings at the band edges", "method": {"name": "r²SCAN with spin–orbit coupling", "program": "dft", "known_error": "In our tests on 11 semiconductors with no atom heavier than tellurium, r²SCAN's split-off energies were typically 5% under the measured ones (in Carrier and Wei, arXiv:cond-mat/0403409), while its gaps are usually too narrow, and its spin splittings have had only one test against measurement (Sakano et al., arXiv:1205.3005)."}, "notes": ["The bands, and so the gap, were made self-consistent with spin–orbit coupling, with no atom moved.", "Coordinates of k are in the reciprocal axes of the conventional cell.", "The remaining notes are on the crystal's structure and ground state.", "With spin–orbit coupling a gap in r²SCAN is usually too narrow, so it needn't be nearer the real one than the gap without."], "caution": "The crystal's structure or ground state is in some doubt; see the notes after the results.", "structure": {"cell": {"a": 15.73, "b": 6.331, "c": 6.457}, "sites": [["Sr", "8c", 0.1205, 0.0137, 0], ["Bi", "4a", 0, 0, 0.4674], ["Bi", "4b", 0.25, 0.5129, 0.0379], ["O", "4b", 0.25, 0.2064, 0.9247], ["O", "8c", 0.0456, 0.2093, 0.7039], ["O", "8c", 0.146, 0.6363, 0.8644]], "relaxed_in": "r²SCAN", "starting_structure": "a calculated one from the Alexandria database"}, "values": {"r²SCAN_gap_without_the_coupling_eV": 2.16, "r²SCAN_gap_with_the_coupling_eV": 1.66, "valence_top_at": "near k = (0.01, 0.04, 0)", "conduction_bottom_at": "near k = (0.01, 0.07, 0)", "valence_spin_splitting_meV": 56, "valence_spin_splitting_coefficient_α_eV_Å": 0.78, "conduction_spin_splitting_meV": 150, "conduction_spin_splitting_coefficient_α_eV_Å": 1.1}, "ground_state": {"method": "r²SCAN", "program": "dft", "energy_above_hull_meV_per_atom": 121, "magnetic_order": "none"}, "notes_on_the_results": {"notes": ["Without the coupling, neither edge is a threefold level that lies clear of the other bands, so no split-off energy is given.", "Spins at the valence edge: the band's two branches lie 56 meV apart. The edge lies 0.036 Å⁻¹ from Γ, where time reversal makes them meet, and 14 meV higher than the band there. Near Γ they part by 2αk, with a linear coefficient α of 0.78 eV Å along [0 1 0], 0.45 along [1 0 0], and next to nothing at right angles to both. The spins circle round the point at right angles to k, in Rashba's pattern. Their component along any one axis makes up at most 76% of their squared length, with each direction of k weighted by its splitting squared. Rashba's pattern makes up 93% of the spins' squared length, with the same weights.", "Spins at the conduction edge: the band's two branches lie 151 meV apart. The edge lies 0.072 Å⁻¹ from Γ, where time reversal makes them meet, and 42 meV lower than the band there. Near Γ they part by 2αk, with a linear coefficient α of 1.14 eV Å along [0 1 0], 0.52 along [1 0 0], and next to nothing at right angles to both. The spins turn the opposite way to k as k goes round the point, in Dresselhaus's pattern. Their component along any one axis makes up at most 54% of their squared length, with each direction of k weighted by its splitting squared. Rashba's pattern makes up 0% of the spins' squared length, with the same weights.", "The remaining notes are on the crystal's structure and ground state.", "The crystal lies 121 meV per atom above another structure of this formula, one from the Materials Project in space group Pnma.", "Without spin–orbit coupling, a wide gap in r²SCAN of an oxide of Bi is typically within about 10% of the measured edge of absorption."]}, "run_times": {"this_property": ["r²SCAN+SOC single point with band energies (18 atoms, 32 k-points, with a search for the band edges over many further k-points): 61 s on 16 vCPUs (AMD EPYC)."]}}